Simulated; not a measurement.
{"fragment": "CH", "formula": "CH", "covered_by": "Si*, 16 in the cell, or 13.7 a nm²", "face": "CoSi(100)", "about": "Part of a network of reactions for the thermal atomic layer deposition of CoSi on itself. The slab was cut from the crystal at rev-vdW-DF2's lattice (a = 4.419 Å), and is 7.5 Å thick, with its lowest 50% of atoms held and Co and Si outermost. In rev-vdW-DF2 it had the lowest surface energy, by only 1 to 3%, of 29 endings of 6 low-index faces that aren't polar, each in its smallest cell, at chemical potentials midway between those of the film's equilibria with its two neighbouring solids. In rev-vdW-DF2's tests of this slab with Cl, CO and an adatom, a finer k-mesh than the energies' moved an energy of adsorption by up to 0.008 eV (0.5%), a wider cell (where the site was the same) by 0.005 eV (0.3%), and more held layers by 0.01 eV (0.7%), where the percentages are of those energies' mean size. The clean slab has no moment in rev-vdW-DF2, but r²SCAN+rVV10 has a magnetic state that is 20 meV an atom lower, which isn't used.", "method": "Plane-wave PAW DFT in our DFT code. rev-vdW-DF2 made the structures and vibrations, from starts that learned potentials proposed, and r²SCAN+rVV10, optB88-vdW and RPBE are single points on those structures. optB88-vdW is close kin to rev-vdW-DF2, so their agreement shows little. RPBE has no dispersion, so it binds large fragments too weakly, to the slab and to each other. A star marks what is adsorbed. Energies are electronic, with no zero-point energy unless they say so. PET-MAD ran with D3 dispersion. The slab is Co48Si48, with its lowest 48 atoms held, in a cell of 1.17 nm² by 25 Å, with a dipole correction. Its k-mesh is 2×2 shifted for structures and 3×3 for energies, which are extrapolated from a Gaussian smearing of 0.2 eV. Each energy had a search for lower electronic states. rev-vdW-DF2's also tested for a magnet, and the other methods have spin only where it found one. In a bond or a structure the slab's atoms are marked (s) and the layer's (l), and z is from the slab's highest atom under the layer alone. Atoms count as bonded within 1.22 times the sum of their covalent radii plus 0.1 Å, and hollows of different stacking aren't told apart. Wavenumbers are with the slab held still, so by the reduced mass the stretch of a bond to one of its atoms is too low, by up to about half where that atom is much the lighter. The layer is held still too, so the stretch of a heavy atom's bond to one of its light atoms can be several times too low. The layer serves as the surface. Its atoms stay near their places in the lowest arrangement found in which all touch the slab, and none of the slab's moves by over about 1.8 Å. Each energy is taken against that layer alone. Whatever the equation names is added to the whole layer. Whether such a layer would form, or last at a process's temperature, isn't tested here.", "the_layer_alone_in_rev-vdW-DF2": {"copies_by_their_bonds": {"Si to 1 Co and 1 Si": 6, "Si to 2 Co and 1 Si": 3, "Si to 1 Co": 2, "Si to 2 Co and 2 Si": 2, "Si to 1 Si": 2, "Si to 2 Co and 3 Si": 1}, "contacts_of_bonding_length_between_copies": {"Si–Si": 22}}, "known_errors": ["Against 9 binding energies of H, O and small molecules on Ru, Rh and Ir, derived from measurements, the mean absolute error was 0.33 eV (29% of the mean size) in rev-vdW-DF2, 0.49 (43%) in r²SCAN+rVV10, 0.33 (29%) in optB88-vdW and 0.29 (25%) in RPBE. In rev-vdW-DF2, all of them were too strong. RPBE's error is mostly that of NH₃ and two alkanes, which it binds too weakly or not at all. In rev-vdW-DF2, 7 differences between them of over 0.2 eV (0.61 on average) were 25% off, and 100% had the right sign. So rev-vdW-DF2 missed our pass mark (0.2 eV and 25%, with differences under 50% off and 85% right in sign). Trends between faces are barely tested. No measured case had a halogen, a precursor or a large ligand, or was on Mo or a compound.", "That check is of clean faces. Among spectators only two values were checked, water's binding among O on Ru and CO's barrier to burning among O on Rh (with 0.44 of a layer, against the measured 0.5), and the mean absolute error was 0.18 eV (20% of the mean size) in rev-vdW-DF2, 0.33 (37%) in r²SCAN+rVV10, 0.18 (21%) in optB88-vdW and 0.27 (30%) in RPBE. These are too few for a pass.", "A lower arrangement may exist. A fragment that is no step's reactant has seldom had such a start.", "Of 161 random states and tops on covered faces, a search twice as long from another seed found one lower by over 0.1 eV for 29 (18%), by 1.12 eV at most, and only a higher one for 25. It found one for 1 of the 2 that had none.", "In 14 random cases with no spin in the narrower cells, VASP's r²SCAN+rVV10 gave the saddles' heights over their two ends within 0.008 eV of this program's on average (1.0% of their mean size), and 0.04 eV at worst."], "search": "The learned potential PET-MAD relaxed 32 starts, and then 16 changes to the lowest. Another learned potential relaxed the lowest again, with more starts. DFT relaxed 3 of the proposed structures.", "reaction": "CH4(g) → CH* + 1.5 H2(g)", "its_energy_eV": {"covered": {"rev-vdW-DF2": 1.0, "r²SCAN+rVV10": 1.03, "optB88-vdW": 1.03, "RPBE": 1.35, "range": "0.35 eV, 32% of their mean size (0.03 eV without RPBE)", "signs": "agree"}, "clean": {"rev-vdW-DF2": 1.26, "r²SCAN+rVV10": 1.24, "optB88-vdW": 1.26, "RPBE": 1.71}}, "rise_from_the_clean_face_eV": {"rev-vdW-DF2": -0.26, "r²SCAN+rVV10": -0.21, "optB88-vdW": -0.23, "RPBE": -0.37, "range": "0.16 eV, 60% of their mean size (0.05 eV without RPBE)", "signs": "agree"}, "in_rev-vdW-DF2": {"bonded": "C to 3 Si", "bonded_on_the_clean_face": "C to 2 Co and 2 Si", "bonds_to_the_slab_Å": {"C1–Si(l)": [1.9, 1.91, 1.92]}, "own_bonds_Å": {"C1–H2": 1.1}, "bader_charge_e": -1.92, "bader_charges_e": {"C1": -1.99, "H2": 0.07}, "work_function_eV": {"the_layer_alone": 4.54, "with_it": 4.41}, "wavenumbers_cm-1": "455 536 622 794 906 2984", "structure_Å": "C1 0.00 0.00 2.46; H2 -0.24 0.13 3.53; Si(l) 1.12 1.40 1.84; Si(l) 0.05 -1.79 1.78; Si(l) -1.48 0.20 1.28"}, "run_times": ["a search for a fragment's layers with the learned potential PET-MAD (120 atoms): 4,148 s on 16 vCPUs (AMD EPYC).", "anneals by molecular dynamics, and relaxations with a learned potential, and not DFT (112 atoms): 157 s on one shared H100.", "relaxations with a learned potential, and not DFT, 2 runs (112 to 114 atoms): 2 to 6 s each on one shared H100.", "rev-vdW-DF2 relaxation of a slab in our DFT code, 8 runs (112 to 114 atoms): 78 to 134 s each on 16 vCPUs (AMD EPYC).", "rev-vdW-DF2 single point on a slab in our DFT code, with a search for lower electronic states, 4 runs (112 to 114 atoms): 29 to 812 s each on 16 vCPUs (AMD EPYC, Intel Xeon).", "a search for a fragment's poses with the learned potential PET-MAD (114 atoms): 152 s on 16 vCPUs (AMD EPYC).", "r²SCAN+rVV10 single point on a slab in our DFT code, with a search for lower electronic states, 2 runs (112 to 114 atoms): 200 to 573 s each on 16 vCPUs (AMD EPYC, Intel Xeon).", "optB88-vdW single point on a slab in our DFT code, with a search for lower electronic states, 2 runs (112 to 114 atoms): 70 to 139 s each on 16 vCPUs (Intel Xeon).", "RPBE single point on a slab in our DFT code, with a search for lower electronic states, 2 runs (112 to 114 atoms): 55 to 108 s each on 16 vCPUs (AMD EPYC, Intel Xeon).", "rev-vdW-DF2 force constants of an adsorbate by finite differences in our DFT code (114 atoms): 178 s on 16 vCPUs (AMD EPYC)."]}